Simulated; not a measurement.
{"formula": "Rh2O3", "space_group": "Pbcn", "property": "point defect", "of": {"defect": "O vacancy", "site": ["O", "4c", 0, 0.5511, 0.25]}, "method": {"name": "HSE06 supercell at one k-point, with the atoms held where r²SCAN left them after a search in PBEsol, and corrected for its size, with a higher spin's energy counted from its closed shell's by a second code", "program": "VASP 6.6.1, with our DFT code for the band gap and the permittivities, our DFT code for the energy of a higher spin against its closed shell, and pydefect 0.10.1 for the correction", "known_error": "Seven anion vacancies' levels were 0.5 eV from measured ones on average. None of those checks against measurement had a state whose energy was counted from its closed shell's by a second code, as one is here."}, "notes": ["Charges from +2 to −2 were calculated, in a supercell of 80 atoms whose images lie 10.4 Å apart. There, at one mean-value k-point, away from Γ, VASP relaxed eleven defect structures with PBEsol, and then, with r²SCAN, the best at each charge that the defect held. A relaxation stops, often at its first step in the second functional, once it is predicted to gain under 4 meV more in the first or 8 meV in the second, and that gain is counted. One that runs out of steps may have up to 50 meV left. The size correction (after Kumagai and Oba) uses a static permittivity of 15.7 to 18.1 by axis. Of two sites it is on the one that is lowest at a charge of +2, by 0.56 eV in PBEsol. Its other charges were started only there, and on another site its levels may differ.", "This method has missed carriers that trap themselves on low-spin Co in its oxides, so it may miss one on Rh here, and a level near a band edge may in truth be deeper.", "In such a compound of Rh, HSE06's gap may be too wide as well as too narrow, and the levels' depths err with it.", "The remaining notes are on the crystal's structure and ground state.", "The measured crystal that matches it was made under high pressure, and may be only metastable at normal pressure."], "caution": "Some of these results are doubtful; see the notes after them.", "structure": {"cell": {"a": 7.265, "b": 5.183, "c": 5.389}, "sites": [["Rh", "8d", 0.1063, 0.2497, 0.0308], ["O", "4c", 0, 0.5511, 0.25], ["O", "8d", 0.1512, 0.1062, 0.3872]], "relaxed_in": "r²SCAN", "starting_structure": "a measured one from the Crystallography Open Database"}, "values": {"host_band_gap_eV": 2.54, "stable_charges": [0, -1, -2], "transition_levels": [{"charges": "0/-1", "above_valence_band_eV": 1.57, "below_conduction_band_eV": 0.97}, {"charges": "-1/-2", "above_valence_band_eV": 1.96, "below_conduction_band_eV": 0.58}]}, "ground_state": {"method": "r²SCAN", "program": "our DFT code", "energy_above_hull_meV_per_atom": 0, "magnetic_order": "none"}, "notes_on_the_results": {"notes": ["VASP then ran HSE06 on three of the defect's structures and on the perfect cell, with the atoms held. Those are the states that were stable in r²SCAN or might become so, and the hybrid hasn't tested any other charge. The valence-band top is the perfect cell's highest level, moved by r²SCAN's step from its k-point to the true top, and the gap of 2.5 eV is HSE06's by our DFT code.", "As the Fermi level rises through the gap, the defect's charge goes from 0 to −1, then −2. (0/−1) lies 1.57 eV above the valence-band top and 0.97 eV below the conduction-band bottom. (−1/−2) lies 1.96 eV above the valence-band top and 0.58 eV below the conduction-band bottom. No positive state was found to be stable in the gap.", "Counting from the valence-band top, the study from r²SCAN's energies, in the same gap, has (0/−2) at 1.98 eV. Not all of that study's levels are settled.", "At a charge of 0, its 4 nearest Rh (at first 1.99 to 2.11 Å away) move about 0.1 Å inwards. At a charge of −1, with one unpaired electron and 70% of the atoms' spin on two Rh, its 4 nearest Rh (at first 1.99 to 2.11 Å away) move by up to 0.2 Å inwards. At a charge of −2, with two unpaired electrons and 74% of the atoms' spin on three Rh, its 4 nearest Rh (at first 1.99 to 2.11 Å away) move by up to 0.3 Å inwards.", "Where a closed shell's last filled and first empty orbitals lay close in energy and were at least partly localised, our DFT code relaxed it in r²SCAN both without spin and as a triplet. For the charge of −2, where they lay 0.46 eV apart, the triplet was then relaxed in VASP too, and there it lies 1.20 eV higher than the closed shell once the spread carriers have moved with the band edges (0.02 eV higher before). So the spin at −2 is unsure in r²SCAN. Our DFT code then ran HSE06 on both spins, each held at its own structure in r²SCAN. The higher spin's energy is VASP's for the closed shell plus our DFT code's difference, and its atoms' spins are our DFT code's, by Hirshfeld's partition. In HSE06 the triplet at −2 is 0.16 eV lower than the closed shell, and takes its place. No state with opposed spins and no net moment was sought.", "At a charge of −2, HSE06 leaves a force of 0.8 eV/Å, net of any in the perfect cell, on an atom, so that state might gain up to some tenths of an eV by relaxing.", "Each charge's spin was chosen at a k-point that splits degenerate levels, and in PBEsol unless another came close there or a triplet was run as above, so a higher one may be the true one.", "The remaining notes are on the crystal's structure and ground state.", "In our tests on compounds of Rh, Ir, Pd, Pt or Au with oxygen or a halogen, so narrow a gap in r²SCAN was typically 45 to 65% narrower than HSE06's, which may itself be too wide."]}, "run_times": {"this_property": ["Our DFT code, r²SCAN single point (20 atoms, 54 k-points): 7 s on 4 vCPUs (AMD EPYC).", "Our DFT code, HSE06 single point with band energies (20 atoms, 90 k-points, bands at 4 k-points): 3.0 min on 16 vCPUs (AMD EPYC).", "Our DFT code, r²SCAN single point with band energies (20 atoms, 96 k-points, bands at 4 k-points): 13 s on 4 vCPUs (AMD EPYC).", "Our DFT code, r²SCAN DFPT Γ-point phonons, permittivity and Born charges with their ground state (20 atoms, 120 k-points, further k-points of its own for the field's response): 73 s on 16 vCPUs (AMD EPYC).", "pydefect, finite-size charge corrections, 16 runs: 2 to 3 s each on 4 vCPUs (AMD EPYC), summing to 36 s.", "Our DFT code, r²SCAN relaxation of a supercell's atoms, to compare its spins, 2 runs (79 atoms, 1 k-point): 36 s (2 steps) and 13 min (spin-polarised, 7 steps) on 4 vCPUs (Intel Xeon).", "Our DFT code, HSE06 single point of a supercell, to compare its spins, 2 runs (79 atoms, 1 k-point): 2.1 min and 6.9 min (spin-polarised) on 4 vCPUs (Intel Xeon).", "Its runs, timed or not, include those on the perfect crystal, and the semilocal search for the defect's structures."]}}